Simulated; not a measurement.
{"formula": "Ca3Pd3Al", "space_group": "Cmcm", "property": "electric field gradients and quadrupole couplings", "method": {"name": "r²SCAN", "program": "our DFT code", "known_error": "In our tests on 74 crystals, 83 quadrupole couplings of various elements lay typically 10% from the measured ones, and within 25% four times in five, though small ones can be far off."}, "notes": ["The gradients are for atoms at rest. Vzz is the tensor's principal value of largest size. A coupling is the size of eQVzz/h, for the isotope's tabulated quadrupole moment Q (Stone, IAEA, INDC(NDS)-0833, 2021). A site's number counts its element's sites in the structure's order."], "caution": "Some of these results are doubtful; see the notes after them.", "values": {"sites": {"Ca1": {"Vzz_1e21_V_per_m2": 0.62, "asymmetry": 0.66, "isotope": "43Ca", "quadrupole_coupling_size_MHz": 0.611, "highest_NQR_line_MHz": 0.125}, "Ca2": {"Vzz_1e21_V_per_m2": 2.39, "asymmetry": 0.68, "isotope": "43Ca", "quadrupole_coupling_size_MHz": 2.36, "highest_NQR_line_MHz": 0.481}, "Pd1": {"Vzz_1e21_V_per_m2": 9.7, "asymmetry": 0.77, "isotope": "105Pd", "quadrupole_coupling_size_MHz": 155, "highest_NQR_line_MHz": 42.6}, "Pd2": {"Vzz_1e21_V_per_m2": -9.31, "asymmetry": 0.74, "isotope": "105Pd", "quadrupole_coupling_size_MHz": 149, "highest_NQR_line_MHz": 41.0}, "Al": {"Vzz_1e21_V_per_m2": 3.75, "asymmetry": 0.42, "Vzz_axis": "at 89° to its shortest bond (to Pd)", "isotope": "27Al", "quadrupole_coupling_size_MHz": 13.3, "highest_NQR_line_MHz": 3.86}}}, "structure": {"cell": {"a": 4.132, "b": 10.823, "c": 13.98}, "sites": [["Ca", "4c", 0, 0.0099, 0.25], ["Ca", "8f", 0, 0.2885, 0.1059], ["Pd", "4c", 0, 0.7141, 0.25], ["Pd", "8f", 0, 0.4266, 0.5853], ["Al", "4a", 0, 0, 0]], "relaxed_in": "r²SCAN", "starting_structure": "a calculated one from the Alexandria database"}, "ground_state": {"method": "r²SCAN", "program": "our DFT code", "energy_above_hull_meV_per_atom": 16, "magnetic_order": "none"}, "notes_on_the_results": {"notes": ["By Löwdin's projections, Al's p orbital along the axis of Vzz holds 0.73 electrons, and the two across it 0.82 each on average. These counts move charge from anions to cations, so they compare only between sites with like neighbours, and to about 0.03 electron. In our tests an imbalance of under 0.2 electron followed the gradient poorly.", "The gradient at Pd1 and Pd2 is what is left of large parts that cancel. In our repeats of gradients over 0.3 × 10²¹ V/m² that passed our other checks, our DFT code's and VASP's sizes differed by over a quarter at 3 of 36 sites of Pd and 12 of 55 of Pt.", "At Ca1, Ca2, Pd1 and Pd2, a coarser mesh of k-points may change the gradient by up to a quarter, or by 0.04 × 10²¹ V/m² where it is small."]}, "run_times": {"this_property": ["Our DFT code, r²SCAN single point with electric field gradients, 2 runs (14 atoms): 10 s (288 k-points) and 20 s (648 k-points) on 16 vCPUs (AMD EPYC).", "Our DFT code, r²SCAN single point (14 atoms, 288 k-points): 16 s on 16 vCPUs (AMD EPYC).", "Together these used 12 vCPU-minutes."]}}